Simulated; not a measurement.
{"formula": "YAlO3", "space_group": "Pnma", "property": "point defect", "of": {"defect": "Y vacancy"}, "method": {"name": "r²SCAN supercell at one k-point, searched from several starting structures in PBEsol, corrected for its size, and set against HSE06's band edges, with the energies of the states that are stable or nearly so from a larger supercell of 200 atoms", "program": "VASP 6.6.1, with our DFT code for the band edges and the permittivity, and pydefect 0.10.1 for the correction", "known_error": "This sort of defect wasn't checked systematically, but donors' levels deeper than 0.1 eV were 0.4 eV from measured ones on average, and anion vacancies' 0.6 eV, and localised holes were up to 0.8 eV too deep; formation energies were 0.5 eV off for Schottky and Frenkel pairs, nearly all in halides, and a like calculation of neutral oxygen vacancies was 0.8 eV off; those tests had no larger supercell."}, "notes": ["Charges from +3 to −3 were calculated, in a supercell of 80 atoms whose images lie 10.4 Å apart. There, at one mean-value k-point, away from Γ, VASP relaxed 51 defect structures with PBEsol, and then, with r²SCAN, the best at each charge that the defect held. A relaxation stops, often at its first step in the second functional, once it is predicted to gain under 4 meV more in the first or 8 meV in the second, and that gain is counted. One that runs out of steps may have up to 50 meV left. The size correction (after Kumagai and Oba) uses a static permittivity of 16.2 to 17.6 by axis.", "At a charge of −1 or above, the vacancy's holes can bond the anions around it in many ways. So further starting structures brought those anions together, or moved one towards the empty site. The most promising new structures, if any, were also relaxed in r²SCAN, and count where it finds them clearly lower. A still lower one isn't ruled out.", "The remaining notes are on the crystal's structure and ground state.", "The gap in r²SCAN is typically 20 to 30% too narrow, by our tests."], "caution": "Some of these results are doubtful; see the notes after them.", "structure": {"cell": {"a": 5.326, "b": 7.378, "c": 5.18}, "sites": [["Y", "4c", 0.0528, 0.25, 0.4879], ["Al", "4a", 0, 0, 0], ["O", "4c", 0.4783, 0.25, 0.584], ["O", "8d", 0.2066, 0.5443, 0.7063]], "relaxed_in": "r²SCAN", "starting_structure": "a calculated one from the Materials Project"}, "values": {"host_band_gap_eV": 7.36, "stable_charges": null, "transition_levels": [{"charges": "-1/-2", "above_valence_band_eV": null, "below_conduction_band_eV": null}, {"charges": "-2/-3", "above_valence_band_eV": 2.08, "below_conduction_band_eV": 5.29, "kind": "hole localised at the defect"}], "formation_energy_with_fermi_level_at_valence_band_top_eV": {"+3": 4.4, "+1": 4.71, "-1": null, "-2": 8.21, "-3": 10.28}, "formation_energy_with_fermi_level_in_mid_gap_eV": -0.76, "growth_for_these_energies": {"favours_the_defect": "most", "chemical_potentials_from_elements_at_0_K_eV": {"Y": -8.05}, "in_equilibrium_with": ["O₂ gas at 1000 K and 1 bar", "solid Y₃Al₅O₁₂ from the Materials Project"]}, "opposite_growth": {"chemical_potentials_from_elements_at_0_K_eV": {"Y": -1.36}, "in_equilibrium_with": ["solid Y₂O₃ from the Materials Project", "solid YAl₂ from the Materials Project"], "adds_to_formation_energy_eV": 6.69}, "unpaired_electrons": {"-2": 1, "-3": 0}, "capture_of_a_carrier": {"charge_before": -2, "captures": "electron", "zero_phonon_line_eV": 5.28, "relaxation_energy_eV": 1.23, "mean_phonon_energy_meV": 66, "huang_rhys_factor": 18.6, "classical_barrier_to_nonradiative_capture_eV": 3.33, "emission_peak_if_radiative_eV": 4.05, "emission_width_at_300_K_eV": 0.73}}, "ground_state": {"method": "r²SCAN", "program": "our DFT code", "energy_above_hull_meV_per_atom": 0, "magnetic_order": "none"}, "notes_on_the_results": {"notes": ["Aligned by the mean electrostatic potential, HSE06's valence-band top lies 0.82 eV below r²SCAN's, and its conduction-band bottom 0.28 eV above r²SCAN's, whose gap is 6.27 eV with the supercell's settings. Unless it is said below, a deep level stays put while those edges move, so its depth changes by that edge's shift.", "With r²SCAN, VASP also relaxed the states that are stable or nearly so in a larger supercell, of 200 atoms whose images lie 13.8 Å apart, and corrected them likewise. That changed their energies by −0.33 eV at +3, −0.02 eV at +1, +0.28 eV at 0, 0.00 eV at −2 with the hole trapped, +0.03 eV at −2 with the hole trapped in another way and −0.08 eV at −3. The results include those changes, while the structures, the relaxation that follows a capture and any other state's energy are the first cell's. Counting from the valence-band top, the first cell alone gave (+3/+1) unsettled at 0.00 eV; (+1/−2) unsettled at 1.16 eV; (−2/−3) at 2.15 eV.", "The level (−1/−2) isn't given: a further hole may well be held like the one before it, but this method can't show how deeply. At the level (−2/−3) the hole is localised on a single O (one with 2 Al and 3 Y neighbours). Its energy is taken from the orbital that it empties, in the distorted cell with that orbital filled, since r²SCAN would spread it out, and moves with the valence-band top from r²SCAN to HSE06.", "At a charge of −3, its 8 nearest O (at first 2.25 to 2.58 Å away) move about 0.15 Å outwards. At a charge of +1, one O atom nearby moves 2.6 Å, into the empty site, and then has 2 O at 1.48 Å. At a charge of +3, one O atom nearby moves 2.7 Å, into the empty site, and then has 2 O at 1.47 Å, and 5 atoms have between them formed 3 O–O bonds of 1.47 to 1.54 Å. At a charge of −2 the defect has the localised hole. 77% of its orbital is on one O. The O's 2 bonds to Al, of 1.86 Å, lengthen by 0.11 Å, and its 3 bonds to Y, of 2.36 to 3.08 Å, lengthen by between 0.09 and 0.13 Å.", "At a charge of −2 the defect can capture an electron from the conduction-band bottom, which frees 5.28 eV. The atoms then move, by 2.1 amu^½ Å in mass-weighted distance, and give 1.23 eV to phonons, so the emission peaks at 4.05 eV. Of that relaxation, 0.43 eV is the correction for the cell's size, mostly for the ions' polarisation beyond it. The motion and its forces are only those within the cell. By the forces that set off that motion, the phonons' mean energy is 66 meV, and so the Huang–Rhys factor is 19. That makes the band 0.67 eV wide at half its height in the cold, and 0.73 eV at 300 K. The two states' parabolas cross 3.3 eV up, which is the classical barrier to capture without light. Any error in HSE06's gap passes into these energies. Stiff modes rule the phonons' mean energy, so the Huang–Rhys factor is a lower bound. The electron is taken from its band's edge, though by this method it first traps itself in this crystal, by 0.43 eV, which would lower the zero-phonon line by as much. In our tests in GaN, this method's emission peaks were 0.15 to 0.9 eV too low.", "These further numbers aren't settled. States at a charge of +2 and −1 aren't counted, since this method can't put a further, loosely held hole on the same footing as the trapped first one. If they are counted, then by r²SCAN's own states, at +3, +2, +1, 0, −1, −2 and −3, without the trapped one, (+3/+2) lies 0.37 eV inside the valence band, (+2/+1) lies 0.69 eV above the valence-band top, the metastable (−1/−2) lies 0.69 eV above the valence-band top and (+1/−2) lies 1.31 eV above the valence-band top. A carrier in a wide orbital is counted from its band edge there, and moves with it from r²SCAN to HSE06. The energy of so spread a hole depends on the cell. At its one k-point, the perfect crystal's highest filled level lies 0.14 eV below the valence-band top.", "By this method a hole also traps itself in the perfect crystal, by 0.49 eV, so no more than the rest of its depth binds it to the defect. Whether a charge more positive than −1 is stable isn't known, since that turns on an energy that this method can't give.", "These numbers aren't settled, and are only for information. The charges that came out stable are +3, +1, −2 and −3. With the Fermi level at the valence-band top, the formation energy came out at 6.79 eV at a charge of 0 and 7.96 eV or less at −1. A bound isn't a run's energy, but that of the next charge with a weakly bound carrier added. Counted from the valence-band top, the runs put the level (+3/+1) at 0.16 eV and the level (+1/−2) at 1.17 eV.", "O₂ is taken as no richer than at 1000 K and 1 bar, and all else is at 0 K. With the Fermi level less than 3.93 eV below the conduction-band bottom its energy is below zero, so it would form until it had pushed the Fermi level back.", "The size correction reaches 1.8 eV in the first supercell, so the energy at a charge of −3 is less sure. Only the nearest neighbours are listed, so longer bonds may be left out. HSE06 often makes so wide a gap too narrow, by a few tenths of an eV or, in the widest, by over 2 eV, so levels may lie further from one edge or both than is given, and one just inside the true gap may be missed. The edges' error also passes into the formation energies of charged states, and of those with a shallow or localised carrier."]}, "run_times": {"this_property": ["Our DFT code, r²SCAN single point (20 atoms, 54 k-points): 7 s on 4 vCPUs (Intel Xeon 6975P-C).", "Our DFT code, HSE06 single point with band energies (20 atoms, 24 k-points, bands at 6 k-points): 25 s on 16 vCPUs (Intel Xeon 6975P-C).", "Our DFT code, r²SCAN single point with band energies (20 atoms, 96 k-points, bands at 4 k-points): 18 s on 4 vCPUs (Intel Xeon Platinum 8488C).", "Our DFT code, r²SCAN DFPT Γ-point phonons, permittivity and Born charges with their ground state (20 atoms, 54 k-points, further k-points of its own for the field's response): 4 s on one H100 GPU.", "pydefect, finite-size charge corrections, 72 runs: 2 to 4 s each on 4 vCPUs, summing to 2.8 min.", "Its runs, timed or not, include those on the perfect crystal, and any on an element, but not those behind its hull of competing phases."]}}